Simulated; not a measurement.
{"material": "amorphous B₀.₆Si₀.₄O₁.₀₃N₀.₄₄ on 4H-SiC", "family": "amorphous insulators on GaN and silicon carbide", "design": {"channel": "4H-SiC", "host": "B", "guest": "Si", "share": 0.4, "nitrogen": 0.3}, "what": "one cell of amorphous B₀.₆Si₀.₄O₁.₀₃N₀.₄₄", "formula": "B31N23O54Si21", "method": "Quenched from the melt with the learned potential PET-MAD, which also gave the vibrations, and relaxed with its cell in r²SCAN (our DFT code). The gap with vibrations is from one snapshot, so its difference from the gap at rest is noisy. A gap is at Γ. It passes over one filled level for every 20 anions, and up to as many empty ones that are spread over fewer than ten atoms. The optical permittivity is from r²SCAN in VASP.", "check_against_measurements": {"summary": "Barriers for holes were compared with 18 photoemission values from three groups, mostly of simple oxides on GaN. A change of insulator within one group's values was 0.63 eV off, against 1.03 eV for predicting no change, but among the metal oxides alone it was hardly better than predicting no change. Barriers for electrons failed the same check (1.6 eV off, no better than no change), and oxynitrides, the interface's own dipole and the other properties are unchecked.", "properties": {"barrier for holes": {"bar": "missed, with an error in a change of 0.63 eV, where 0.5 was allowed and predicting no change gives 1.03", "least_change_taken_as_resolved": "0.65 eV"}}, "failed": {"barrier for electrons": "an error in a change of 1.63 eV, against a bar of 0.50 and 1.60 for predicting no change"}}, "known_limit": "Against 12 measured cases on GaN and SiC, ten of this method's conduction edges were within about 0.8 eV, as often high as low. MgO's was about 3 eV too low, and that of an oxide of Al and Ti 1.5 eV too high. So a change in the barrier for electrons between insulators was no better than predicting none.", "caveats": ["By our own rule, a cell is partly crystallised if its cations' strongest Bragg peak is over half a perfect crystal's. Glassy ones have 0.15 to 0.4 of it, and some lie between.", "The hybrid's gaps of these glasses can miss those of real films by about 2 eV either way. Silica's is 9.9 eV against a measured 8.9 (Afanas'ev and Stesmans, 2000), and MgO's barriers on GaN are 2.3 eV for holes and 0.1 for electrons, against a measured 1.2 and 2.8 (Supardan and colleagues, 2019)."], "quench_ps": 13.8, "partly_crystallised": false, "density_g_cm3": 1.724, "optical_permittivity_zz": 2.194, "gap_ev": {"r2scan": 4.762, "hse06": 5.665, "dielectric_dependent_pbe0": 8.216, "dielectric_dependent_pbe0_with_vibrations": 7.834}, "cations": {"B": {"anions_around": 2.903, "median_bond_angstrom": 1.384}, "Si": {"anions_around": 4.0, "median_bond_angstrom": 1.645}}, "largest_force_left_ev_angstrom": 0.038, "structure_from_learned_potential": {"lattice_angstrom": [[12.624, 0.0, 0.0], [0.0, 12.624, 0.0], [0.0, 0.0, 12.624]], "sites_fractional": [["O", 0.3483, 0.1228, 0.5457], ["O", 0.9652, 0.1996, 0.6428], ["O", 0.2857, 0.333, 0.8831], ["O", 0.4614, 0.0644, 0.7064], ["B", 0.1863, 0.7112, 0.9125], ["O", 0.2886, 0.1862, 0.7373], ["O", 0.4445, 0.063, 0.1784], ["O", 0.2661, 0.8473, 0.7202], ["O", 0.3389, 0.9237, 0.8633], ["B", 0.0984, 0.5491, 0.8728], ["Si", 0.8825, 0.8496, 0.2402], ["Si", 0.0623, 0.4864, 0.5057], ["Si", 0.8657, 0.5992, 0.1553], ["B", 0.7074, 0.1994, 0.4226], ["B", 0.0432, 0.6363, 0.038], ["B", 0.4825, 0.522, 0.7294], ["N", 0.6533, 0.7312, 0.0116], ["O", 0.8253, 0.9358, 0.1648], ["B", 0.6359, 0.8162, 0.9356], ["B", 0.545, 0.8715, 0.2848], ["N", 0.944, 0.0946, 0.8042], ["O", 0.6361, 0.6295, 0.5008], ["O", 0.3953, 0.1406, 0.9988], ["N", 0.5405, 0.9809, 0.318], ["B", 0.3304, 0.2073, 0.3022], ["Si", 0.5022, 0.708, 0.2599], ["O", 0.7263, 0.0302, 0.2877], ["O", 0.5739, 0.4131, 0.1772], ["O", 0.0747, 0.7082, 0.1139], ["O", 0.3192, 0.5952, 0.6541], ["N", 0.5402, 0.4869, 0.6549], ["B", 0.3622, 0.8686, 0.7702], ["O", 0.568, 0.5463, 0.9603], ["O", 0.6464, 0.8177, 0.8303], ["Si", 0.2148, 0.3307, 0.4765], ["B", 0.7345, 0.1441, 0.6046], ["O", 0.1498, 0.2455, 0.5521], ["N", 0.9471, 0.5731, 0.047], ["N", 0.5277, 0.2484, 0.0832], ["O", 0.6446, 0.3299, 0.62], ["B", 0.3546, 0.6174, 0.3383], ["Si", 0.2144, 0.2372, 0.8311], ["O", 0.4191, 0.4322, 0.9706], ["O", 0.4566, 0.8312, 0.7383], ["N", 0.4239, 0.5461, 0.8191], ["O", 0.2779, 0.4145, 0.5522], ["B", 0.0015, 0.7602, 0.1714], ["O", 0.8403, 0.8537, 0.3621], ["Si", 0.295, 0.5833, 0.7795], ["N", 0.7341, 0.5604, 0.1238], ["N", 0.1137, 0.6291, 0.9492], ["O", 0.7921, 0.0188, 0.9146], ["Si", 0.059, 0.2819, 0.6322], ["O", 0.4698, 0.2819, 0.8712], ["Si", 0.063, 0.075, 0.8746], ["O", 0.4671, 0.2618, 0.6444], ["O", 0.876, 0.3911, 0.3794], ["B", 0.7472, 0.5188, 0.8084], ["O", 0.6851, 0.3548, 0.0415], ["N", 0.0282, 0.4162, 0.621], ["B", 0.7779, 0.3137, 0.0016], ["B", 0.8971, 0.0401, 0.8937], ["O", 0.6231, 0.134, 0.4], ["O", 0.1189, 0.3107, 0.7523], ["N", 0.8896, 0.7286, 0.1792], ["O", 0.7781, 0.6782, 0.3649], ["B", 0.5653, 0.0542, 0.6726], ["B", 0.7514, 0.0119, 0.184], ["O", 0.7696, 0.1817, 0.5087], ["N", 0.7232, 0.4718, 0.7232], ["B", 0.6309, 0.0477, 0.3358], ["Si", 0.5816, 0.8426, 0.7224], ["O", 0.614, 0.9576, 0.6774], ["O", 0.5211, 0.7936, 0.359], ["N", 0.6212, 0.1435, 0.6303], ["Si", 0.6538, 0.5033, 0.2172], ["Si", 0.5075, 0.1943, 0.9576], ["O", 0.127, 0.9844, 0.8068], ["B", 0.7863, 0.7762, 0.4127], ["B", 0.5949, 0.3361, 0.101], ["B", 0.6615, 0.7252, 0.5499], ["N", 0.3832, 0.1135, 0.3467], ["O", 0.7357, 0.7935, 0.5067], ["O", 0.1195, 0.4013, 0.4245], ["N", 0.7781, 0.5588, 0.9064], ["Si", 0.0748, 0.4398, 0.7474], ["O", 0.5969, 0.8941, 0.0047], ["O", 0.1451, 0.5749, 0.5449], ["B", 0.6007, 0.8125, 0.0802], ["B", 0.4727, 0.5122, 0.9214], ["O", 0.7893, 0.2096, 0.9808], ["B", 0.5742, 0.2482, 0.631], ["Si", 0.4177, 0.1746, 0.1221], ["O", 0.3342, 0.2385, 0.1989], ["N", 0.1434, 0.1691, 0.9111], ["O", 0.9725, 0.5412, 0.4311], ["Si", 0.8994, 0.496, 0.9452], ["N", 0.2897, 0.2512, 0.3999], ["Si", 0.2138, 0.8978, 0.8303], ["N", 0.1744, 0.5199, 0.7908], ["O", 0.7049, 0.0684, 0.1051], ["N", 0.3897, 0.6488, 0.2424], ["O", 0.5965, 0.6108, 0.2828], ["O", 0.6143, 0.7492, 0.6413], ["O", 0.9075, 0.5259, 0.253], ["N", 0.7071, 0.4739, 0.3395], ["O", 0.8624, 0.3786, 0.982], ["B", 0.343, 0.1564, 0.4456], ["B", 0.4522, 0.049, 0.286], ["B", 0.6365, 0.431, 0.6635], ["O", 0.2766, 0.6824, 0.8594], ["Si", 0.2739, 0.547, 0.5415], ["N", 0.0012, 0.4871, 0.8537], ["N", 0.5592, 0.8098, 0.1849], ["O", 0.7217, 0.2846, 0.3583], ["O", 0.013, 0.8544, 0.2258], ["O", 0.8034, 0.1113, 0.6794], ["N", 0.3288, 0.5882, 0.4329], ["O", 0.607, 0.1226, 0.9223], ["O", 0.1594, 0.8146, 0.9139], ["B", 0.7708, 0.3798, 0.3627], ["B", 0.9049, 0.1348, 0.7088], ["O", 0.98, 0.016, 0.9611], ["Si", 0.6811, 0.5998, 0.9992], ["B", 0.9203, 0.4886, 0.3525], ["Si", 0.388, 0.1613, 0.6624], ["B", 0.3885, 0.3485, 0.9061], ["Si", 0.6828, 0.5961, 0.3885], ["Si", 0.7206, 0.1003, 0.9815]]}, "structure_after_r2scan": {"lattice_angstrom": [[12.412, -0.061, -0.189], [-0.061, 13.141, -0.226], [-0.189, -0.226, 12.473]], "sites_fractional": [["O", 0.3394, 0.111, 0.5454], ["O", 0.9738, 0.1845, 0.6425], ["O", 0.2916, 0.3357, 0.8777], ["O", 0.4588, 0.0672, 0.7128], ["B", 0.189, 0.7042, 0.9084], ["O", 0.2817, 0.1805, 0.7392], ["O", 0.4709, 0.0799, 0.1835], ["O", 0.2663, 0.8582, 0.7365], ["O", 0.3536, 0.9114, 0.889], ["B", 0.0956, 0.5469, 0.8655], ["Si", 0.8854, 0.8441, 0.2372], ["Si", 0.0494, 0.4614, 0.5002], ["Si", 0.8688, 0.5995, 0.1524], ["B", 0.6972, 0.2103, 0.4295], ["B", 0.0461, 0.635, 0.0339], ["B", 0.4733, 0.5145, 0.7097], ["N", 0.6578, 0.7354, 0.013], ["O", 0.8228, 0.9246, 0.1628], ["B", 0.6445, 0.8209, 0.942], ["B", 0.5467, 0.874, 0.2895], ["N", 0.9555, 0.0864, 0.8044], ["O", 0.6379, 0.6435, 0.5039], ["O", 0.3991, 0.1421, 0.0024], ["N", 0.546, 0.9808, 0.3211], ["B", 0.3307, 0.1977, 0.3036], ["Si", 0.5014, 0.7154, 0.2632], ["O", 0.7363, 0.0232, 0.2922], ["O", 0.5711, 0.4272, 0.1702], ["O", 0.0803, 0.7065, 0.1116], ["O", 0.3104, 0.5888, 0.6411], ["N", 0.5291, 0.4792, 0.6329], ["B", 0.3685, 0.871, 0.7852], ["O", 0.5659, 0.561, 0.9488], ["O", 0.656, 0.8274, 0.8363], ["Si", 0.2111, 0.3196, 0.472], ["B", 0.7324, 0.1463, 0.6097], ["O", 0.155, 0.2417, 0.5554], ["N", 0.9496, 0.5728, 0.0436], ["N", 0.5308, 0.258, 0.0849], ["O", 0.6372, 0.3242, 0.6325], ["B", 0.3461, 0.6178, 0.3305], ["Si", 0.2151, 0.2398, 0.8337], ["O", 0.4371, 0.431, 0.958], ["O", 0.4609, 0.8399, 0.7429], ["N", 0.4201, 0.537, 0.8045], ["O", 0.2773, 0.4106, 0.5374], ["B", 0.007, 0.7577, 0.1691], ["O", 0.8469, 0.8493, 0.3607], ["Si", 0.2908, 0.577, 0.7678], ["N", 0.7325, 0.5673, 0.1212], ["N", 0.1136, 0.6269, 0.9423], ["O", 0.7944, 0.0359, 0.9127], ["Si", 0.0596, 0.272, 0.6318], ["O", 0.4735, 0.2746, 0.8694], ["Si", 0.0716, 0.0826, 0.8908], ["O", 0.4581, 0.2532, 0.6452], ["O", 0.8584, 0.3763, 0.3362], ["B", 0.7399, 0.5245, 0.8021], ["O", 0.6798, 0.3668, 0.0322], ["N", 0.021, 0.398, 0.6176], ["B", 0.7739, 0.3223, 0.0002], ["B", 0.9019, 0.0515, 0.8983], ["O", 0.6267, 0.1401, 0.3839], ["O", 0.1168, 0.3081, 0.7553], ["N", 0.8944, 0.7246, 0.179], ["O", 0.7844, 0.6798, 0.3693], ["B", 0.5648, 0.0584, 0.6812], ["B", 0.7599, 0.0068, 0.1867], ["O", 0.7628, 0.1874, 0.515], ["N", 0.7135, 0.4788, 0.714], ["B", 0.639, 0.0465, 0.3341], ["Si", 0.5876, 0.8548, 0.7285], ["O", 0.6164, 0.9675, 0.6907], ["O", 0.5221, 0.8008, 0.3642], ["N", 0.6182, 0.1441, 0.6366], ["Si", 0.6521, 0.5155, 0.215], ["Si", 0.5095, 0.1954, 0.9597], ["O", 0.1414, 0.9841, 0.8534], ["B", 0.7923, 0.7776, 0.4133], ["B", 0.5926, 0.3487, 0.096], ["B", 0.6655, 0.7388, 0.5507], ["N", 0.3795, 0.1043, 0.3452], ["O", 0.7409, 0.8013, 0.5059], ["O", 0.1063, 0.3774, 0.4192], ["N", 0.7766, 0.5629, 0.9022], ["Si", 0.0698, 0.4309, 0.745], ["O", 0.6071, 0.8944, 0.0156], ["O", 0.132, 0.5525, 0.5339], ["B", 0.6053, 0.8127, 0.0852], ["B", 0.4761, 0.5127, 0.907], ["O", 0.7875, 0.2202, 0.9968], ["B", 0.5678, 0.2439, 0.6372], ["Si", 0.4277, 0.1806, 0.1271], ["O", 0.3388, 0.2342, 0.2035], ["N", 0.147, 0.182, 0.9201], ["O", 0.9508, 0.5089, 0.4317], ["Si", 0.8958, 0.4966, 0.94], ["N", 0.2841, 0.236, 0.4005], ["Si", 0.2235, 0.8942, 0.857], ["N", 0.17, 0.5145, 0.7828], ["O", 0.7218, 0.071, 0.1116], ["N", 0.386, 0.6586, 0.2425], ["O", 0.5968, 0.6205, 0.2832], ["O", 0.619, 0.7675, 0.6415], ["O", 0.911, 0.5258, 0.2461], ["N", 0.7033, 0.4852, 0.3413], ["O", 0.8579, 0.3834, 0.9724], ["B", 0.3353, 0.1435, 0.4449], ["B", 0.46, 0.0515, 0.2876], ["B", 0.6255, 0.4276, 0.6574], ["O", 0.2743, 0.6763, 0.8465], ["Si", 0.264, 0.5364, 0.5267], ["N", 0.9971, 0.4842, 0.8482], ["N", 0.56, 0.81, 0.1885], ["O", 0.6926, 0.306, 0.3895], ["O", 0.0173, 0.8522, 0.2216], ["O", 0.8058, 0.1102, 0.6811], ["N", 0.3127, 0.5788, 0.4176], ["O", 0.6089, 0.1237, 0.9301], ["O", 0.1698, 0.8045, 0.9258], ["B", 0.7529, 0.3849, 0.3605], ["B", 0.912, 0.1259, 0.7092], ["O", 0.9808, 0.0429, 0.9778], ["Si", 0.6814, 0.608, 0.995], ["B", 0.9086, 0.4718, 0.3355], ["Si", 0.381, 0.1546, 0.6634], ["B", 0.3977, 0.3469, 0.8995], ["Si", 0.6848, 0.6041, 0.3926], ["Si", 0.7267, 0.1096, 0.9902]]}, "run_times": ["r²SCAN and HSE06 on the channel's crystal in our DFT code (8 atoms): 8 s on 16 vCPUs (Intel Xeon).", "melt, quench and vibrations of the glass with PET-MAD, 6 runs (129 atoms): 2,618 to 5,615 s each on 4 vCPUs (AMD EPYC).", "r²SCAN relaxation of the glass in our DFT code, 6 runs (129 atoms): 189 to 441 s each on 16 vCPUs (AMD EPYC, Intel Xeon).", "levels of the glass in our DFT code, once with HSE06 and twice with dielectric-dependent PBE0, 6 runs (129 atoms): 208 to 407 s each on 16 vCPUs (AMD EPYC).", "melt and quench of the insulator on the channel with PET-MAD, 10 runs (302 atoms): 709 to 1,896 s each on 16 vCPUs (AMD EPYC, Intel Xeon).", "r²SCAN relaxation of the stack in our DFT code, 10 runs (398 atoms): 198 to 577 s each on 16 vCPUs (AMD EPYC, Intel Xeon)."]}